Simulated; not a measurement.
{"formula": "Pd3VTe8", "space_group": "C2/m", "property": "Bader charges", "method": {"name": "r²SCAN+rVV10, with Bader's analysis of the density", "program": "our DFT code", "known_error": "In our tests on over 100 crystals, our DFT code's and VASP's mean charges of an element differed by 0.01 e in the median, and by about 0.3 e at most, in perchlorates, where our DFT code's match a calculation with all the electrons."}, "notes": ["Sites are numbered by element in the order of the structure's list, and are given only where an element's atoms differ by 0.05 e or more.", "A Bader charge is not an oxidation state: in a salt it's usually smaller, and in an alloy it also counts how the atoms share the space.", "Our own script averages the atoms' charges, and gives any maximum of the density on a bond between two like atoms of a non-metal or metalloid to those atoms.", "Electrons between the atoms, as in an electride, count as an atom's unless the density has a maximum there.", "The values leave out spin–orbit coupling.", "The remaining notes are on the crystal's structure and ground state.", "r²SCAN+rVV10 can give a metal moments that are too large, or that the real one lacks, and can choose the wrong order."], "structure": {"cell": {"a": 10.808, "b": 8.044, "c": 8.786, "beta": 128.01}, "sites": [["Pd", "2a", 0, 0, 0], ["Pd", "4f", 0.25, 0.25, 0.5], ["V", "2b", 0, 0.5, 0], ["Te", "4i", 0.2045, 0, 0.6639], ["Te", "4i", 0.2942, 0, 0.3341], ["Te", "8j", 0.053, 0.2501, 0.8366]], "relaxed_in": "r²SCAN+rVV10", "starting_structure": "a calculated one from the Alexandria database"}, "values": {"mean_charges_e": {"Pd": -0.15, "V": 1.1, "Te": -0.08}, "charges_of_unlike_sites_e": {"Te1": -0.11, "Te2": 0.09, "Te3": -0.15}, "mean_basin_volumes_Å3": {"Pd": 18.2, "V": 11.9, "Te": 29.3}}, "ground_state": {"method": "r²SCAN+rVV10", "program": "our DFT code", "energy_above_hull_meV_per_atom": 51, "magnetic_order": "antiferromagnetic"}, "run_times": {"this_property": ["Our DFT code, r²SCAN+rVV10 single point with Bader charges (24 atoms, 144 k-points, spin-polarised): 3.5 min on 16 vCPUs (Intel Xeon)."]}}